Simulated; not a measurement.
{"series": "On surfaces of HfO₂ that end in a halide, Sn(acac)₂ hands one acac to a metal atom, and leaves with one of the surface's halogen atoms", "what_changes": "the face or the site", "about": "These values are gathered from the members' own records, and the series may have further members that aren't given here. A pair of members is compared in the methods that have both. The methods disagree on it if two put it in opposite orders, each by more than any stated margin, and it's otherwise too close to tell if one is within that margin. Signs are counted likewise. A percentage is null where the mean size is within the margin. Agreement between methods doesn't show that they're right.", "quantities": [{"quantity": "the largest rise on the whole way from the reactants to the products, any desorption included, in eV", "methods_and_checks": ["A model of a step in thermal atomic layer etching. Materials and reagents are varied systematically, so this pair needn't be a known or workable etch. A star marks what is bound to the surface. Each gas is the one written molecule, though some would condense or form dimers, as those of Al and Ga do strongly. Plane-wave PAW DFT on slabs in the DFT code, with no zero-point terms. A learned potential proposed the structures, r²SCAN+rVV10 converged them, and any other method is a single point on those. This sort missed our check against the temperatures at which chlorosilanes begin to exchange Cl for F on fluoride powders, which tests only an order. Over 14 cases, the path's highest point over the free reagent in r²SCAN+rVV10 put 16 of 22 like pairs (73%) in the measured order, where the mark was 75% and chance gives 50%. No other reagent or sort of surface was tested. Si(CH₃)₄, which doesn't react, lay above SiCl₄ on 5 of the 5 fluorides that have both values, where the mark was 5 of 6. No single step's measured barrier was found. RPBE has no dispersion term, so can put a state that dispersion binds, as it does a large adsorbed molecule, far too high. The methods' agreement is therefore also counted without it. A search with twice the effort and another seed led DFT to a highest saddle or a product over 0.1 eV lower in 8 of 28 repeated cases (by up to 1.19 eV), and to another sort of outcome in 3. On bare oxides alone, it found a lower one in 4 of 7. "], "members": [{"member": "amorphous HfO₂ with 6.7 F per nm²", "note": "F* + Sn(acac)₂ → acac* + SnF(acac). acac is acetylacetonate. Sn goes to a bridging F that isn't bonded to that Hf atom. Another pose relaxed to a reacted state, so there may be an easier way. In r²SCAN+rVV10 this path's own products lie 0.4 eV above the saddle. No path was converged up to one of its minima, so a higher saddle may lie there. In r²SCAN+rVV10 another proposed path, which wasn't followed, has a saddle 0.5 eV lower. Its path's highest saddle is another motion's. The whole face can rebuild to a lower form. Its starting surface lies 0.2 eV above its lowest form. In r²SCAN+rVV10 it is the leaving molecule's desorption (with any later settling of the surface), after the exchange, from the most strongly bound state that a separate search found, into which no path was calculated. Along the path alone it's 1.05 eV. Its own record lists a doubt.", "r²SCAN+rVV10": 1.93, "HSE06-D3(BJ)": 2.05, "rev-vdW-DF2": 1.57, "RPBE": 1.22, "ωB97M-V": 1.99}, {"member": "chlorinated monoclinic HfO₂(-111), with 9.2 Cl per nm²", "note": "Cl* + Sn(acac)₂ → acac* + SnCl(acac). acac is acetylacetonate. Sn goes to a terminal Cl that isn't bonded to that Hf atom. In r²SCAN+rVV10 another proposed path, which the kept run didn't follow, has a saddle 0.6 eV lower. It's on the prepared surface, which can rebuild to a lower form. Its own record lists a doubt. Its saddle is very loose, or another motion's.", "r²SCAN+rVV10": 1.13, "HSE06-D3(BJ)": 1.08, "rev-vdW-DF2": 1.16, "RPBE": 2.85, "ωB97M-V": 1.02}, {"member": "fluorinated monoclinic HfO₂(-111), with 18.3 F per nm²", "note": "F* + Sn(acac)₂ → acac* + SnF(acac). acac is acetylacetonate. Sn goes to a terminal F of the same Hf atom. No path was converged up to one of its minima, so a higher saddle may lie there. It's on the prepared surface, which can rebuild to a lower form. In r²SCAN+rVV10 it is the leaving molecule's desorption (with any later settling of the surface), after the exchange, from the most strongly bound state that a separate search found, into which no path was calculated. Along the path alone it's 1.24 eV. Its own record lists a doubt. Off the path, the search met a minimum at -1.75 eV in r²SCAN+rVV10, in which one O has already passed from Sn to Hf104. So there may be an easier way, and no value counts from it.", "r²SCAN+rVV10": 1.98, "HSE06-D3(BJ)": 2.01, "rev-vdW-DF2": 1.6, "RPBE": 1.11, "ωB97M-V": 2.12}], "agreement": {"margin": 0.03, "all methods but RPBE": {"on_each_member's_sign": {"agree": 3, "disagree": 0}, "on_each_pair's_order": {"agree": 2, "disagree": 1}}, "all methods": {"on_each_member's_sign": {"agree": 3, "disagree": 0}, "on_each_pair's_order": {"agree": 0, "disagree": 3}}, "HSE06-D3(BJ) against r²SCAN+rVV10": {"on_each_member's_sign": {"agree": 3, "disagree": 0}, "on_each_pair's_order": {"agree": 2, "disagree": 1}, "mean_difference": 0.0333, "mean_absolute_difference_as_percent_of_the_mean_size": 4.0, "mean_absolute_difference_in_changes_between_members_as_percent_of_their_mean_size": 20.0}, "rev-vdW-DF2 against r²SCAN+rVV10": {"on_each_member's_sign": {"agree": 3, "disagree": 0}, "on_each_pair's_order": {"agree": 2, "disagree": 0, "too_close_to_tell": 1}, "mean_difference": -0.237, "mean_absolute_difference_as_percent_of_the_mean_size": 15.3, "mean_absolute_difference_in_changes_between_members_as_percent_of_their_mean_size": 48.2}, "ωB97M-V against r²SCAN+rVV10": {"on_each_member's_sign": {"agree": 3, "disagree": 0}, "on_each_pair's_order": {"agree": 3, "disagree": 0}, "mean_difference": 0.03, "mean_absolute_difference_as_percent_of_the_mean_size": 6.2, "mean_absolute_difference_in_changes_between_members_as_percent_of_their_mean_size": 29.4}, "RPBE against r²SCAN+rVV10": {"on_each_member's_sign": {"agree": 3, "disagree": 0}, "on_each_pair's_order": {"agree": 0, "disagree": 3}, "mean_difference": 0.0467, "mean_absolute_difference_as_percent_of_the_mean_size": 65.5, "mean_absolute_difference_in_changes_between_members_as_percent_of_their_mean_size": 304.7}}}, {"quantity": "the saddle's energy from the gas, in eV", "methods_and_checks": ["A model of a step in thermal atomic layer etching. Materials and reagents are varied systematically, so this pair needn't be a known or workable etch. A star marks what is bound to the surface. Each gas is the one written molecule, though some would condense or form dimers, as those of Al and Ga do strongly. Plane-wave PAW DFT on slabs in the DFT code, with no zero-point terms. A learned potential proposed the structures, r²SCAN+rVV10 converged them, and any other method is a single point on those. This sort missed our check against the temperatures at which chlorosilanes begin to exchange Cl for F on fluoride powders, which tests only an order. Over 14 cases, the path's highest point over the free reagent in r²SCAN+rVV10 put 16 of 22 like pairs (73%) in the measured order, where the mark was 75% and chance gives 50%. No other reagent or sort of surface was tested. Si(CH₃)₄, which doesn't react, lay above SiCl₄ on 5 of the 5 fluorides that have both values, where the mark was 5 of 6. No single step's measured barrier was found. RPBE has no dispersion term, so can put a state that dispersion binds, as it does a large adsorbed molecule, far too high. The methods' agreement is therefore also counted without it. A search with twice the effort and another seed led DFT to a highest saddle or a product over 0.1 eV lower in 8 of 28 repeated cases (by up to 1.19 eV), and to another sort of outcome in 3. On bare oxides alone, it found a lower one in 4 of 7. "], "members": [{"member": "amorphous HfO₂ with 6.7 F per nm²", "note": "F* + Sn(acac)₂ → acac* + SnF(acac). acac is acetylacetonate. Sn goes to a bridging F that isn't bonded to that Hf atom. Another pose relaxed to a reacted state, so there may be an easier way. In r²SCAN+rVV10 this path's own products lie 0.4 eV above the saddle. No path was converged up to one of its minima, so a higher saddle may lie there. In r²SCAN+rVV10 another proposed path, which wasn't followed, has a saddle 0.5 eV lower. The whole face can rebuild to a lower form. Its path's highest saddle is another motion's."}, {"member": "chlorinated monoclinic HfO₂(-111), with 9.2 Cl per nm²", "note": "Cl* + Sn(acac)₂ → acac* + SnCl(acac). acac is acetylacetonate. Sn goes to a terminal Cl that isn't bonded to that Hf atom. In r²SCAN+rVV10 another proposed path, which the kept run didn't follow, has a saddle 0.6 eV lower. It's on the prepared surface, which can rebuild to a lower form. Its own record lists a doubt. Its saddle is very loose, or another motion's.", "r²SCAN+rVV10": 0.43, "HSE06-D3(BJ)": 0.13, "rev-vdW-DF2": 0.55, "RPBE": 2.85, "ωB97M-V": 0.22}, {"member": "fluorinated monoclinic HfO₂(-111), with 18.3 F per nm²", "note": "F* + Sn(acac)₂ → acac* + SnF(acac). acac is acetylacetonate. Sn goes to a terminal F of the same Hf atom. No path was converged up to one of its minima, so a higher saddle may lie there. It's on the prepared surface, which can rebuild to a lower form. Its own record lists a doubt. Off the path, the search met a minimum at -1.75 eV in r²SCAN+rVV10, in which one O has already passed from Sn to Hf104. So there may be an easier way, and no value counts from it.", "r²SCAN+rVV10": -0.58, "HSE06-D3(BJ)": -0.7, "rev-vdW-DF2": -0.37, "RPBE": 1.11, "ωB97M-V": -0.67}], "agreement": {"margin": 0.03, "all methods but RPBE": {"on_each_member's_sign": {"agree": 2, "disagree": 0}, "on_each_pair's_order": {"agree": 1, "disagree": 0}}, "all methods": {"on_each_member's_sign": {"agree": 1, "disagree": 1}, "on_each_pair's_order": {"agree": 1, "disagree": 0}}, "HSE06-D3(BJ) against r²SCAN+rVV10": {"on_each_member's_sign": {"agree": 2, "disagree": 0}, "on_each_pair's_order": {"agree": 1, "disagree": 0}, "mean_difference": -0.21, "mean_absolute_difference_as_percent_of_the_mean_size": 41.6, "mean_absolute_difference_in_changes_between_members_as_percent_of_their_mean_size": 17.8}, "rev-vdW-DF2 against r²SCAN+rVV10": {"on_each_member's_sign": {"agree": 2, "disagree": 0}, "on_each_pair's_order": {"agree": 1, "disagree": 0}, "mean_difference": 0.165, "mean_absolute_difference_as_percent_of_the_mean_size": 32.7, "mean_absolute_difference_in_changes_between_members_as_percent_of_their_mean_size": 8.9}, "ωB97M-V against r²SCAN+rVV10": {"on_each_member's_sign": {"agree": 2, "disagree": 0}, "on_each_pair's_order": {"agree": 1, "disagree": 0}, "mean_difference": -0.15, "mean_absolute_difference_as_percent_of_the_mean_size": 29.7, "mean_absolute_difference_in_changes_between_members_as_percent_of_their_mean_size": 11.9}, "RPBE against r²SCAN+rVV10": {"on_each_member's_sign": {"agree": 1, "disagree": 1}, "on_each_pair's_order": {"agree": 1, "disagree": 0}, "mean_difference": 2.05, "mean_absolute_difference_as_percent_of_the_mean_size": 406.9, "mean_absolute_difference_in_changes_between_members_as_percent_of_their_mean_size": 72.3}}}, {"quantity": "the reaction energy, in eV", "methods_and_checks": ["A model of a step in thermal atomic layer etching. Materials and reagents are varied systematically, so this pair needn't be a known or workable etch. A star marks what is bound to the surface. Each gas is the one written molecule, though some would condense or form dimers, as those of Al and Ga do strongly. Plane-wave PAW DFT on slabs in the DFT code, with no zero-point terms. A learned potential proposed the structures, r²SCAN+rVV10 converged them, and any other method is a single point on those. This sort missed our check against the temperatures at which chlorosilanes begin to exchange Cl for F on fluoride powders, which tests only an order. Over 14 cases, the path's highest point over the free reagent in r²SCAN+rVV10 put 16 of 22 like pairs (73%) in the measured order, where the mark was 75% and chance gives 50%. No other reagent or sort of surface was tested. Si(CH₃)₄, which doesn't react, lay above SiCl₄ on 5 of the 5 fluorides that have both values, where the mark was 5 of 6. No single step's measured barrier was found. RPBE has no dispersion term, so can put a state that dispersion binds, as it does a large adsorbed molecule, far too high. The methods' agreement is therefore also counted without it. A search with twice the effort and another seed led DFT to a highest saddle or a product over 0.1 eV lower in 8 of 28 repeated cases (by up to 1.19 eV), and to another sort of outcome in 3. On bare oxides alone, it found a lower one in 4 of 7. "], "members": [{"member": "amorphous HfO₂ with 6.7 F per nm²", "note": "F* + Sn(acac)₂ → acac* + SnF(acac). acac is acetylacetonate. The whole face can rebuild to a lower form. The surfaces before and after are each in the lowest form that was found with the ligand on that atom, and not the path's own. In that form, 1 of the surface's own F has gone to a new site, and that state's energy includes this, on which the methods can differ much. Any moves count from a rebuilt surface, 0.21 eV below the prepared one in r²SCAN+rVV10, in which the Hf atom has 5 F and 1 O as neighbours. An O and an F beside that atom have traded sites. r²SCAN+rVV10 chose those forms, and in RPBE the path's own product is lower. Its own record lists a doubt.", "r²SCAN+rVV10": -0.66, "rev-vdW-DF2": -0.39, "RPBE": 0.68, "HSE06-D3(BJ)": -0.63, "ωB97M-V": -0.7}, {"member": "chlorinated monoclinic HfO₂(-111), with 9.2 Cl per nm²", "note": "No reliable value was found."}, {"member": "fluorinated monoclinic HfO₂(-111), with 18.3 F per nm²", "note": "F* + Sn(acac)₂ → acac* + SnF(acac). acac is acetylacetonate. It's on the prepared surface, which can rebuild to a lower form. Its own record lists a doubt. ", "r²SCAN+rVV10": -0.73, "HSE06-D3(BJ)": -0.81, "rev-vdW-DF2": -0.59, "RPBE": 0.23, "ωB97M-V": -0.82}], "agreement": {"margin": 0.03, "all methods but RPBE": {"on_each_member's_sign": {"agree": 2, "disagree": 0}, "on_each_pair's_order": {"agree": 1, "disagree": 0}}, "all methods": {"on_each_member's_sign": {"agree": 0, "disagree": 2}, "on_each_pair's_order": {"agree": 1, "disagree": 0}}, "rev-vdW-DF2 against r²SCAN+rVV10": {"on_each_member's_sign": {"agree": 2, "disagree": 0}, "on_each_pair's_order": {"agree": 1, "disagree": 0}, "mean_difference": 0.205, "mean_absolute_difference_as_percent_of_the_mean_size": 29.5, "mean_absolute_difference_in_changes_between_members_as_percent_of_their_mean_size": 185.7}, "HSE06-D3(BJ) against r²SCAN+rVV10": {"on_each_member's_sign": {"agree": 2, "disagree": 0}, "on_each_pair's_order": {"agree": 1, "disagree": 0}, "mean_difference": -0.025, "mean_absolute_difference_as_percent_of_the_mean_size": 7.9, "mean_absolute_difference_in_changes_between_members_as_percent_of_their_mean_size": 157.1}, "ωB97M-V against r²SCAN+rVV10": {"on_each_member's_sign": {"agree": 2, "disagree": 0}, "on_each_pair's_order": {"agree": 1, "disagree": 0}, "mean_difference": -0.065, "mean_absolute_difference_as_percent_of_the_mean_size": 9.4, "mean_absolute_difference_in_changes_between_members_as_percent_of_their_mean_size": 71.4}, "RPBE against r²SCAN+rVV10": {"on_each_member's_sign": {"agree": 0, "disagree": 2}, "on_each_pair's_order": {"agree": 1, "disagree": 0}, "mean_difference": 1.15, "mean_absolute_difference_as_percent_of_the_mean_size": 165.5, "mean_absolute_difference_in_changes_between_members_as_percent_of_their_mean_size": 542.9}}}]}